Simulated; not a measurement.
{"formula": "Na2HfWO6", "space_group": "R-3", "property": "effective masses", "method": {"name": "r²SCAN without spin–orbit coupling or phonons, as the bare bands' conductivity masses, averaged over each edge's carriers at 300 K", "program": "The DFT code and BoltzTraP2 26.3.1", "known_error": "We have no test on bands as narrow as its holes', whose masses depend strongly on the functional, and whose real carriers often hop as small polarons, while in our tests the electrons' masses of 12 semiconductors were 8% off HSE06's."}, "notes": ["A carrier's mass is the harmonic mean over directions.", "The distance to the next band is the least at one k-point, among the states within 0.1 eV of the edge.", "Spin–orbit coupling on its heavy atoms can change the masses markedly.", "Coordinates of k are in the reciprocal axes of the conventional cell.", "The remaining notes are on the crystal's structure and ground state.", "The gap in r²SCAN is typically 20 to 30% too narrow, by our tests.", "With spin–orbit coupling a gap in r²SCAN is usually too narrow, so it needn't be nearer the real one than the gap without."], "caution": "Some of these results are doubtful; see the notes after them.", "values": {"electron_mass_mₑ": 0.6, "electron_masses_by_direction_mₑ": {"in the ab plane": 0.61, "along c": 0.57}, "electron_density_of_states_mass_mₑ": 3.5, "effective_density_of_conduction_states_at_300_K_per_cm3": 1.6e+20, "conduction_bottom_at": "zone-boundary point k = (0, 0.5, 1)", "distance_to_the_next_conduction_band_eV": 0.0, "hole_mass_mₑ": 4.4, "hole_masses_by_direction_mₑ": {"in the ab plane": 4.5, "along c": 4.2}, "hole_density_of_states_mass_mₑ": 16, "effective_density_of_valence_states_at_300_K_per_cm3": 1.6e+21, "valence_top_at": "near k = (0, 0.19, 0.11)", "distance_to_the_next_valence_band_eV": 0.0}, "structure": {"cell": {"a": 5.514, "c": 13.636}, "sites": [["Na", "6c", 0, 0, 0.2514], ["Hf", "3a", 0, 0, 0], ["W", "3b", 0, 0, 0.5], ["O", "18f", 0.0144, 0.4386, 0.2472]], "relaxed_in": "r²SCAN", "starting_structure": "a calculated one, made by putting other elements into a structure from the Materials Project or the Crystallography Open Database and relaxing it with the learned potential PET-OMat"}, "ground_state": {"method": "r²SCAN", "program": "dft", "energy_above_hull_meV_per_atom": 34, "magnetic_order": "none"}, "notes_on_the_results": {"notes": ["With spin–orbit coupling the conduction bottom is at Γ, so the electrons' masses may differ from these."]}, "run_times": {"this_property": ["r²SCAN single point with band energies, 2 runs (10 atoms, 4×4×4 k-mesh): 5 s (bands at 1 k-point) and 9 s (bands at 74 k-points) on 4 vCPUs (Intel Xeon).", "r²SCAN single point with band energies, 4 runs (10 atoms, 4×4×4 k-mesh): from 5 s (bands at 265 k-points) to 14 s (bands at 320 k-points) on 16 vCPUs (Intel Xeon), summing to 37 s.", "BoltzTraP2, band interpolation and Boltzmann transport (10 atoms, 9 bands, 602 irreducible k-points): 10 s on 4 vCPUs (Intel Xeon).", "Together these used 11 vCPU-minutes."]}}